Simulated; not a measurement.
{"formula": "Al5Sb3Po3", "space_group": "Pmm2", "property": "spin–orbit splittings at the band edges", "method": {"name": "r²SCAN with spin–orbit coupling", "program": "dft", "known_error": "In our tests on 11 semiconductors with no atom heavier than tellurium, r²SCAN's split-off energies were typically 5% under the measured ones (in Carrier and Wei, arXiv:cond-mat/0403409), while its gaps are usually too narrow, and its spin splittings have had only one test against measurement (Sakano et al., arXiv:1205.3005)."}, "notes": ["The bands, and so the gap, were made self-consistent with spin–orbit coupling, with no atom moved.", "Coordinates of k are in the reciprocal axes of the conventional cell.", "The remaining notes are on the crystal's structure and ground state.", "Nearly all the compounds of Po from which the hull is built are copies of like elements' compounds, so a missing competing phase is likelier than usual.", "The ground state's two gaps alone don't show whether spin–orbit coupling has inverted the bands.", "Without spin–orbit coupling, the gap in r²SCAN+rVV10 of a compound of Pb, Bi or Po can be far wider than the real one, as it is in PbTe and Bi₂Te₃.", "With spin–orbit coupling a gap in r²SCAN+rVV10 is usually too narrow, unless the bands are inverted, so it needn't be nearer the real one than the gap without."], "caution": "Some of these results are doubtful; see the notes after them.", "structure": {"cell": {"a": 4.331, "b": 13, "c": 6.187}, "sites": [["Al", "1a", 0, 0, 0], ["Al", "2g", 0, 0.3376, -0.0013], ["Al", "2h", 0.5, 0.1659, 0.5021], ["Sb", "1c", 0.5, 0, 0.2506], ["Sb", "2g", 0, 0.1683, 0.7535], ["Po", "1b", 0, 0.5, 0.7367], ["Po", "2h", 0.5, 0.3483, 0.2797]], "relaxed_in": "r²SCAN+rVV10", "starting_structure": "a guess, made by putting other elements into another crystal's structure, with its cell estimated from like compounds, by learned potentials and a fit to DFT's volumes"}, "values": {"r²SCAN_gap_without_the_coupling_eV": 0.56, "r²SCAN_gap_with_the_coupling_eV": 0.37, "valence_top_at": "near k = (0, 0.09, 0)", "conduction_bottom_at": "near k = (0.02, 0.5, 0.5)", "valence_spin_splitting_meV": 57, "valence_spin_splitting_coefficient_α_eV_Å": 0.96, "conduction_spin_splitting_meV": 79, "conduction_spin_splitting_coefficient_α_eV_Å": 1.5}, "ground_state": {"method": "r²SCAN+rVV10", "program": "dft", "energy_above_hull_meV_per_atom": 10, "magnetic_order": "none"}, "notes_on_the_results": {"notes": ["In so narrow a gap the coupling may have inverted the bands, which this calculation doesn't check.", "Without the coupling, neither edge is a threefold level that lies clear of the other bands, so no split-off energy is given.", "Spins at the valence edge: the band's two branches lie 57 meV apart. The edge lies 0.045 Å⁻¹ from Γ, where time reversal makes them meet, and 21 meV higher than the band there. Near Γ they part by 2αk, with a linear coefficient α of 0.96 eV Å along [1 0 0], 0.83 along [0 1 0], and next to nothing at right angles to both. The spins circle round the point at right angles to k, in Rashba's pattern. Their component along any one axis makes up at most 84% of their squared length, with each direction of k weighted by its splitting squared. But the spin–orbit field that splits the branches keeps less to one axis than the spins do, since they follow it more fully along some axes than along others. The field's share, which is the largest α² over the sum of α² along α's three principal axes, is 57%, and counts as the overall share. Rashba's pattern makes up 87% of the spins' squared length, with the same weights.", "Spins at the conduction edge: the band's two branches lie 79 meV apart. The edge lies 0.026 Å⁻¹ from the zone-boundary point k = (0, 0.5, 0.5), where time reversal makes them meet, and 20 meV lower than the band there. Near that point they part by 2αk, with a linear coefficient α of 1.53 eV Å along [1 0 0], 0.45 along [0 1 0], and next to nothing at right angles to both. The spins keep mostly to one axis, along [0 1 0]. Their component along it makes up 92% of their squared length, with each direction of k weighted by its splitting squared. Rashba's pattern makes up 77% of the spins' squared length, with the same weights."]}, "run_times": {"this_property": ["r²SCAN single point, 2 runs (11 atoms): 18 s (24 k-points) and 46 s (120 k-points) on 4 vCPUs (Intel Xeon).", "r²SCAN single point with band energies (11 atoms, 64 k-points, bands at 100 k-points): 31 s on 16 vCPUs (Intel Xeon).", "r²SCAN single point with band energies (11 atoms, 64 k-points, bands at 26 k-points): 51 s on 4 vCPUs (Intel Xeon).", "r²SCAN+SOC single point with band energies (11 atoms, 48 k-points, with a search for the band edges over many further k-points): 4.2 min on 16 vCPUs (AMD EPYC).", "Together these used 83 vCPU-minutes."]}}